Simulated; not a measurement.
{"formula": "LaPd3Bi3", "space_group": "P6_3/m", "property": "optical response and colour of a metal", "method": {"name": "r²SCAN+rVV10", "program": "dft", "known_error": "In our tests on 21 metals, its reflectance near 633 nm missed the measured one by 4 percentage points in the median, but by 19 to 28 in copper, TiN and AuAl₂, and in an earlier test by 38 in VN."}, "notes": ["The spectrum is that of independent particles, without local fields or spin–orbit coupling. The free electrons' damping isn't calculated, but taken as 0.1 eV. The transitions between bands are smeared by 0.1 eV, and their lifetimes, which would smooth peaks and dips, are left out.", "A reflectance is a flat surface's at normal incidence, and the colour is that of its mirror reflection in daylight. They and ε are means over polarisations. The film is free-standing and has that mean ε, and the sunlight is AM1.5G. The sphere is far smaller than the wavelength, and a value for a range is a mean over photon energy.", "r²SCAN+rVV10 misplaces the f levels of La, so the transitions from or to them are unreliable.", "The lowest plasmon is taken as the first energy at which ε₁ rises through zero with an ε₂ under 2, or under 5 if that zero is sharp. The strongest peak of energy loss can lie far higher. Over 8 eV ε₁ often grazes zero, so the plasmon can be many eV wide, and another zero could have counted. Its energy hasn't been tested against measurement."], "values": {"unscreened_plasma_energy_of_free_electrons_eV": 2.77, "least_unscreened_plasma_energy_over_polarisations_eV": 2.5, "polarisation_of_plasmon_and_onset": "along c", "lowest_plasmon_eV": 11.87, "interband_onset_eV": null, "reflectance_percent": {"450 nm": 46, "550 nm": 46, "633 nm": 53, "650 nm": 53}, "permittivity_at_633_nm": {"ε1": -1.1, "ε2": 17}, "interband_ε2": {"0.5 eV": 59, "0.75 eV": 45, "1 eV": 34, "1.25 eV": 26, "1.5 eV": 22, "2 eV": 16, "3 eV": 14, "5 eV": 8.4}, "plasmonic_quality_−ε1/ε2_at_633_nm": 0.06, "colour_CIELAB": {"L*": 75, "a*": 3, "b*": 2, "C*": 3}, "sunlight_absorbed_by_an_opaque_piece_percent": 45, "daylight_through_a_10_nm_film_percent": 29, "width_of_hyperbolic_range_eV": 0.0, "absorption_of_a_small_sphere_in_water_um2_per_um3": {"400 to 700 nm": 16, "700 to 1350 nm": 5.9}, "mean_interband_ε2_from_800_to_2500_nm": 35}, "structure": {"cell": {"a": 9.104, "c": 4.746}, "sites": [["La", "2c", "1/3", "2/3", 0.25], ["Pd", "6h", 0.4658, 0.0721, 0.25], ["Bi", "6h", 0.291, 0.2529, 0.25]], "relaxed_in": "r²SCAN+rVV10", "starting_structure": "a calculated one from the Alexandria database"}, "ground_state": {"method": "r²SCAN+rVV10", "program": "dft", "energy_above_hull_meV_per_atom": 82, "magnetic_order": "none"}, "notes_on_the_results": {"notes": ["The free electrons' plasma energy is 2.77 eV (2.5 across c and 3.3 along c). The plasmon is given for light polarised along c, where the crystal conducts best. That polarisation's ε₁ first rises through zero at 0.67 eV, but with an ε₂ of 37 that is too damped to count as a plasmon. The lowest zero that is sharp, or has little loss, is the plasmon at 11.87 eV.", "For light polarised along c, the ε₂ of the transitions between bands is already over 1 at 0.3 eV, the lowest energy that is looked at, so no onset is given. A clear window, in which it stays under 1 just above the plasmon, is looked for only where the plasmon lies under 5 eV.", "The absorption of a small sphere of it in water has no strong, clear peak between 0.5 and 5 eV, but rises to 60 μm² per μm³ by 5 eV. The sphere's plasmon needs ε₁ near −3.5 and a small ε₂.", "From 0.68 eV to 1.48 eV, ε₁ is negative for one polarisation and positive for another, and that is the widest of several such stretches. But to count as hyperbolic it has to be larger in size than ε₂ in both, and no such range is 0.05 eV wide. Within that stretch it comes nearest at 0.76 eV, where ε is −6.8 + 51i across c and 3.6 + 39i along c."]}, "run_times": {"this_property": ["r²SCAN+rVV10 single point with independent-particle optics (14 atoms, 225 k-points, 261 bands, k·p interpolation between the k-points): 72 s on 16 vCPUs (Intel Xeon)."]}}